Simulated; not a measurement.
{"formula": "Ti3Mn4Ga", "space_group": "P4/mmm", "property": "orbital make-up of the electronic states", "method": {"name": "r²SCAN, with Löwdin's projections of the states", "program": "our DFT code", "known_error": "In our tests on 61 crystals, our DFT code and VASP agreed within 0.05 eV on a centre and 1 point on a share nine times in ten, but another choice of orbitals often changes a share by 10 to 60% of itself, and typically moves a centre by 0.1 eV, or by 0.3 for an early metal's d and 0.7 for a metal's p."}, "notes": ["Our DFT code projects the states on free atoms' orbitals, made orthogonal by Löwdin's method, and our own script averages over energy, so counts and shares are approximate.", "A shell's centre is the mean energy of the middle 80% of its filled states, over all its element's atoms, and its marks are the means around their 10% and 90% points. Its count includes its share of the bonds, so a formally empty shell has one too.", "Energies are from the Fermi level, and states are counted down to −12 eV, or −17 for Ti 3d, Ga 4s and Ga 4p. A shell may have gaps between its marks, so its centre is a mean and needn't be a level. Weight in a distant band can pull a mark far out, and the centre too.", "Densities of states are of both spins, and are converged to about 5%, except beside narrow peaks and in dips. Those at the Fermi level are averaged over about 0.1 eV, so beside a steep edge they take in its tail.", "The rest of the states lies in shells that aren't named, such as most elements' outer s, or in no orbital, as between the atoms. Most metals' empty p shells aren't projected on, so their neighbours' counts and shares take in part of that weight.", "The remaining notes are on the crystal's structure and ground state.", "r²SCAN can give a metal moments that are too large, or that the real one lacks, and can choose the wrong order.", "r²SCAN's large moments on Mn made several metals' volumes over 5% too large in our tests."], "values": {"filled_shells": {"Ti 3d": {"electrons_per_atom": 2.9, "centre_eV": -1.61, "lower_mark_eV": -3.4, "upper_mark_eV": -0.3}, "Mn 3d": {"electrons_per_atom": 5.8, "centre_eV": -2.36, "lower_mark_eV": -3.7, "upper_mark_eV": -0.7}, "Ga 4s": {"electrons_per_atom": 1.3, "centre_eV": -7.23, "lower_mark_eV": -9.7, "upper_mark_eV": -2.8}, "Ga 4p": {"electrons_per_atom": 2.7, "centre_eV": -3.55, "lower_mark_eV": -7.2, "upper_mark_eV": -0.8}}, "states_at_the_fermi_level_per_eV_per_atom": 0.9, "mean_states_per_eV_per_atom_in_ranges_from_the_fermi_level": {"−1.5 to 0 eV": 0.94, "−0.3 to 0 eV": 1.0, "0 to 0.3 eV": 0.75, "0 to 1.5 eV": 0.76}, "shares_at_the_fermi_level_percent": {"Mn 3d": 43, "Ti 3d": 37, "Ga 4p": 4, "the rest": 15}, "states_at_the_fermi_level_per_eV_per_atom_of_its_element": {"Ti 3d": 0.9, "Mn 3d": 0.78, "Ga 4s": 0.035, "Ga 4p": 0.28}}, "structure": {"cell": {"a": 3.145, "c": 11.759}, "sites": [["Ti", "1a", 0, 0, 0], ["Ti", "2g", 0, 0, 0.2548], ["Mn", "2h", 0.5, 0.5, 0.1286], ["Mn", "2h", 0.5, 0.5, 0.3789], ["Ga", "1b", 0, 0, 0.5]], "relaxed_in": "r²SCAN", "starting_structure": "a calculated one from the Alexandria database"}, "ground_state": {"method": "r²SCAN", "program": "our DFT code", "energy_above_hull_meV_per_atom": 59, "magnetic_order": "antiferromagnetic"}, "notes_on_the_results": {"notes": ["Within 1.5 eV of the Fermi level the density of states, per eV and atom and averaged over about 0.1 eV, is highest (1.14) at −0.35 eV. Within 1.5 eV of the Fermi level it is lowest (0.60) at +0.55 eV."]}, "run_times": {"this_property": ["Our DFT code, r²SCAN single point with density of states (16 atoms, 363 k-points, 1,323-point k-mesh for the density of states, spin-polarised): 26 s on 16 vCPUs (AMD EPYC)."]}}